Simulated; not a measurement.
{"formula": "CoHfF6", "space_group": "R-3", "property": "lattice thermal conductivity", "of": {"temperature_K": 600}, "method": {"name": "the phonons' Boltzmann equation with three-phonon, four-phonon and isotope scattering but none by spins, and wave-like tunnelling between branches, on forces from r²SCAN+U", "program": "The DFT code, phono3py 4.13 and FourPhonon 1.3, with our own scripts for the force constants", "known_error": "In our tests near 300 K, some in PBEsol, crystals that were too anharmonic for this method or had imaginary modes came out at 0.3 to 4 times the measured value."}, "notes": ["The crystal is taken as perfectly ordered, and any mixing of its elements on one kind of site, as in a solid solution, would usually lower the conductivity, and greatly if their masses differ widely.", "Wavevectors q are in the reciprocal axes of the conventional cell.", "The values leave out spin–orbit coupling.", "The remaining notes are on the crystal's structure and ground state.", "In our tests on five chlorides and bromides, the gap in r²SCAN with a U was up to 1.5 eV too narrow. We have tested no fluoride, whose gap may be several eV too narrow.", "r²SCAN+U can choose the wrong magnetic order, or give one to a crystal that really has none."], "caution": "Some of these results are doubtful; see the notes after them.", "values": {"conductivity_W_per_m_K": null}, "structure": {"cell": {"a": 5.443, "c": 13.874}, "sites": [["Co", "3a", 0, 0, 0], ["Hf", "3b", 0, 0, 0.5], ["F", "18f", 0.004, 0.4071, 0.2499]], "relaxed_in": "r²SCAN+U (U = 2.3 eV on Co)", "starting_structure": "a calculated one from the Alexandria database"}, "ground_state": {"method": "r²SCAN+U", "program": "dft", "energy_above_hull_meV_per_atom": 15, "magnetic_order": "antiferromagnetic"}, "notes_on_the_results": {"notes": ["Those differ slightly, which adds to the error of any difference between the runs, and can by itself fail a check.", "The conductivity isn't settled, since at 600 K the calculated widths of its phonons are on average 9.8% of their frequencies, and we trust this perturbation theory only up to 8%. The fitted force constants give no imaginary phonon.", "The solution itself came to 1.71 W/(m K), as a mean over directions. That and the figures below may be far off, and count as no values. In our tests, crystals that were too anharmonic mostly came out at 0.4 to 0.9 times their measured conductivities, but CuI at 4 times. The force constants were fitted to the forces in 84 randomly displaced supercells, with Born charges found by perturbation theory with PBEsol+U, on the crystal as relaxed in that, with a U of 3.32 eV on Co.", "By direction, the solution came to 1.60 W/(m K) in the plane of a and b, and 1.95 along c.", "The forces are those of the antiferromagnetic state that was calculated, at 0 K. Its spins or orbitals then have less symmetry than the crystal, so the fit averages the force constants over their domains, and misses the harmonic forces by 0.3%. Heat that the spins carry is left out, and so is their scattering of phonons. That scattering would lower the lattice's part, above all where the spins are disordered. In our test at 300 K, MnF₂, MnO and MnTe, and NiO and Fe₂O₃ with a U, came out at 0.7 to 1.4 times their measured conductivities, but Cr₂O₃ at 3.4 times.", "The heat capacity is 2.67 MJ/(m³ K). In displacements as large as classical thermal motion's, the cubic forces are 29% of the harmonic ones. The strongest bonds set that figure, which says little of a loosely held atom. Over all the modes, most of which carry little heat, the phonons' widths are on average 9.8% of their frequencies. Four-phonon collisions make 31% of the scattering of those that carry the heat.", "Half of the heat is carried by phonons below 57 cm⁻¹, and nine tenths below 202, in a spectrum that reaches 648 and whose widest gap runs from 329 to 460. Half is carried by free paths of over 3.8 nm, in modes that hold 3.4% of the heat capacity. Half is carried by phonons that are faster than 2.3 km/s, and half by those that live longer than 1.7 ps. These medians follow whichever modes still carry the heat, so more scattering can raise them.", "By frequency, in steps of 50 cm⁻¹ from zero, the shares of the heat are 41, 39, 5, 5, 5 and 2%, with 3% above 300. By branch, counted from the lowest at each wavevector, the first 6 carry 32, 28, 19, 1, 1 and 1%, and the other 18 together 17%.", "These are the 8 modes with the largest shares of the heat on this mesh of 1,089 wavevectors, each with its number of equivalent wavevectors, its frequency, speed and lifetime, and their joint share: branch 2 at q = (1/11, 0, 0), ×6, 15 cm⁻¹, 2.8 km/s, 12 ps, 2.3%; branch 2 at q = (0, 1/11, 1/3), ×6, 22 cm⁻¹, 2.7 km/s, 12 ps, 2.3%; branch 1 at q = (1/11, 0, 0), ×6, 12 cm⁻¹, 2.4 km/s, 14 ps, 2.1%; branch 3 at q = (1/11, 0, 0), ×6, 20 cm⁻¹, 3.6 km/s, 5.7 ps, 1.9%; branch 3 at q = (0, 0, 1/3), ×2, 28 cm⁻¹, 3.4 km/s, 9.9 ps, 1.4%; branch 1 at q = (0, 1/11, 1/3), ×6, 19 cm⁻¹, 2.1 km/s, 12 ps, 1.4%; branch 1 at q = (1/11, 0, 1/3), ×6, 17 cm⁻¹, 1.7 km/s, 14 ps, 1.1%; branch 3 at q = (1/11, 0, 1/3), ×6, 33 cm⁻¹, 3.3 km/s, 3.4 ps, 1.0%. The modes nearest Γ also stand for the longer waves that the mesh misses, so their shares, and those of the lowest frequencies, depend on the mesh. The four-phonon rates are sampled at random, so the lifetime and share of a mode that is scattered mostly that way can be far off.", "It would be 34% higher without four-phonon scattering, the same with one isotope of each element, and 1% lower by relaxation times, which treat every collision as resisting the flow. Tunnelling between modes gives 30% of it, or 0.51 W/(m K), which is left out of the shares of the heat above. Our own correction for the longest sound waves, which phono3py's mesh samples poorly, gives 5% of the conductivity. In grains of 100 nm, whose walls scatter every phonon, it is 1.63 W/(m K), or 95% as much. That includes 0.51 W/(m K) of tunnelling, which was calculated again with the walls' scattering added to the modes' widths. Of the heat in those grains, tunnelling aside, half is carried below 60 cm⁻¹ and nine tenths below 210, and the lowest three branches carry 77%. With tunnelling, the conductivity within such a grain is 1.54 W/(m K) along a, 1.54 along b and 1.81 along c. Tunnelling isn't calculated again for the mean values without four-phonon scattering and with one isotope of each element, but is held at 0.51 W/(m K).", "By the fitted force constants, the lowest optical mode at Γ is 86 cm⁻¹, with 100% of its kinetic energy on F; and the lowest mode of the waves that double the cell, at q = (0, 1/2, 1), is 43 cm⁻¹, with 55% of its kinetic energy on Hf, 26% on F and 18% on Co. A mode can be low because its atoms are heavy, so these shares needn't show which atom is held most loosely.", "At 600 K its phonons are strongly damped. Heat then also shifts their frequencies, which is left out, and can change the value by a third or more.", "A separate calculation of its harmonic spectrum, by frozen waves, found no imaginary mode at its own wavevectors."]}, "run_times": {"this_property": ["Drawing of randomly displaced supercells: 2 s on 4 vCPUs (AMD EPYC).", "r²SCAN+U single point, 86 runs (spin-polarised): from 23 s (48 atoms, 2×2×2 k-mesh) to 6.0 min (80 atoms, 2×2×2 k-mesh) on 16 vCPUs, summing to 1.9 h.", "r²SCAN+U single point, 2 runs (6 k-points, spin-polarised): 10 min (80 atoms) and 14 min (64 atoms) on 16 vCPUs (AMD EPYC).", "PBEsol+U single point, 4 runs (16 atoms, spin-polarised): from 13 s (24 k-points, light settings) to 22 s (48 k-points) on 4 vCPUs (AMD EPYC), summing to 70 s.", "PBEsol+U single point (16 atoms, 168 k-points, spin-polarised): 43 s on 16 vCPUs (AMD EPYC).", "PBEsol+U search for the lowest filling of the orbitals, 2 runs (16 atoms, 12 k-points, spin-polarised, light settings): 7 s to 2.2 min each on 4 vCPUs (AMD EPYC).", "PBEsol+U relaxation (16 atoms, 48 k-points, spin-polarised, 9 steps): 25 s on 16 vCPUs (AMD EPYC).", "PBEsol+U single point with band energies, 2 runs (16 atoms, 168 k-points, spin-polarised): 16 s (bands at 28 k-points) and 50 s (bands at 155 k-points) on 16 vCPUs (AMD EPYC).", "PBEsol+U DFPT permittivity and Born charges with their ground state (16 atoms, 32 k-points, further k-points of its own for the field's response, spin-polarised): 1.9 min on 16 vCPUs (AMD EPYC).", "phono3py and FourPhonon, phonon Boltzmann transport with three-phonon scattering and randomly sampled four-phonon processes, after a fit of force constants to given forces (8 atoms, 1,089 three-phonon q-points): 3.1 min on 16 vCPUs (AMD EPYC).", "Together these used 39 vCPU-hours."]}}